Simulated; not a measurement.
{"formula": "ZrRhAs", "space_group": "Pnma", "property": "Bader charges", "method": {"name": "r²SCAN, with Bader's analysis of the density", "program": "our DFT code", "known_error": "In our tests on over 100 crystals, our DFT code's and VASP's mean charges of an element differed by 0.01 e in the median, and by about 0.3 e at most, in perchlorates, where our DFT code's match a calculation with all the electrons."}, "notes": ["A Bader charge is not an oxidation state: in a salt it's usually smaller, and in an alloy it also counts how the atoms share the space.", "Our own script averages the atoms' charges, and gives any maximum of the density on a bond between two like atoms of a non-metal or metalloid to those atoms.", "Electrons between the atoms, as in an electride, count as an atom's unless the density has a maximum there."], "caution": "The crystal's structure or ground state is in some doubt; see the notes after the results.", "values": {"mean_charges_e": {"Zr": 1.62, "Rh": -0.7, "As": -0.93}, "mean_basin_volumes_Å3": {"Zr": 13.7, "Rh": 17.6, "As": 18.2}}, "structure": {"cell": {"a": 6.652, "b": 3.927, "c": 7.583}, "sites": [["Zr", "4c", 0.0278, 0.25, 0.185], ["Rh", "4c", 0.1413, 0.25, 0.5635], ["As", "4c", 0.2561, 0.25, 0.8793]], "relaxed_in": "r²SCAN", "starting_structure": "a calculated one from the Open Quantum Materials Database"}, "ground_state": {"method": "r²SCAN", "program": "our DFT code", "energy_above_hull_meV_per_atom": 0, "magnetic_order": "none"}, "notes_on_the_results": {"notes": ["The remaining notes are on the crystal's structure and ground state.", "The ground state's bands, in r²SCAN, touch or overlap only slightly, and that functional can close a real gap."]}, "run_times": {"this_property": ["Our DFT code, r²SCAN single point with Bader charges (12 atoms, 450 k-points): 42 s on 4 vCPUs (AMD EPYC)."]}}